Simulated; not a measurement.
{"formula": "ErSCl", "space_group": "Pmmn", "property": "electronic permittivity and Born charges", "method": {"name": "HSE06 perturbation theory, with the ions held, on the structure from r²SCAN+rVV10", "program": "our DFT code", "known_error": "In our tests of HSE06 on 19 crystals without moments, the electronic permittivity was typically 2% from the measured one, and at worst 35% too low, but no tested crystal had 4f in the core."}, "notes": ["The indices and the reflectance, at normal incidence, hold well below the gap and above the vibrations, and the polarisability is by Clausius and Mossotti's relation. A single permittivity is a mean over directions, and the single index and the reflectance follow from the mean electronic permittivity. The principal indices are listed lowest first, and the birefringence is their spread.", "Tensors have x along a and y in the plane of a and b, and a Born tensor is that of the atom at its site's listed position, with a row for each direction of the field.", "The structure's stability wasn't tested in HSE06.", "The remaining notes are on the crystal's structure and ground state.", "Er is calculated as trivalent, with its 4f electrons held in the core, so their moment and levels are left out. Its PAW file is pslibrary's, regenerated with an added f projector that was set by agreement with VASP.", "The gap in r²SCAN+rVV10 is usually too narrow, but the 4f levels that are left out, above all Pr's and Tb's, can really lie inside a wide gap, and make the real one narrower still."], "caution": "Some of these results are doubtful; see the notes after them.", "structure": {"origin_choice": 2, "cell": {"a": 3.926, "b": 5.295, "c": 7.424}, "sites": [["Er", "2a", 0.25, 0.25, 0.153], ["S", "2b", 0.25, 0.75, 0.099], ["Cl", "2b", 0.25, 0.75, 0.6121]], "relaxed_in": "r²SCAN+rVV10", "starting_structure": "a calculated one from the Materials Project"}, "values": {"electronic_permittivity": 4.05, "refractive_index": 2.01, "principal_refractive_indices": [1.843, 2.045, 2.141], "birefringence": 0.298, "reflectance_below_the_gap": 0.113, "electronic_polarisability_Å3_per_formula_unit": 9.29, "electronic_permittivity_tensor": [[4.18, 0, 0], [0, 4.58, 0], [0, 0, 3.4]], "born_charges_e": [{"site": "Er", "mean": 3.62, "tensor": [[4.06, 0, 0], [0, 4.16, 0], [0, 0, 2.65]]}, {"site": "S", "mean": -2.31, "tensor": [[-2.17, 0, 0], [0, -3.5, 0], [0, 0, -1.26]]}, {"site": "Cl", "mean": -1.31, "tensor": [[-1.89, 0, 0], [0, -0.66, 0], [0, 0, -1.39]]}]}, "ground_state": {"method": "r²SCAN+rVV10", "program": "our DFT code", "energy_above_hull_meV_per_atom": 0, "magnetic_order_without_4f_moments": "none"}, "notes_on_the_results": {"notes": ["The field's k-mesh was a little too coarse. So HSE06's response is corrected by two thirds of the change that r²SCAN shows from that mesh to a converged one, since HSE06's electronic permittivity changed by about that share in our tests. Uncorrected, the mean electronic permittivity is 3.98.", "Light that passes straight through the layers has indices of 2.045 and 2.141, which differ by 0.096."]}, "run_times": {"this_property": ["Our DFT code, HSE06 single point (6 atoms, 16 k-points): 16 s on 16 vCPUs (AMD EPYC).", "Our DFT code, HSE06 DFPT permittivity and Born charges with their ground state (6 atoms, 16 k-points): 2.5 min on 16 vCPUs (AMD EPYC).", "Our DFT code, r²SCAN DFPT permittivity and Born charges with their ground state, 2 runs (6 atoms): 29 s (16 k-points) and 88 s (72 k-points, 192-point k-mesh for the field's response in a reduced basis, 576-point k-mesh for the sum of the electric susceptibility) on 4 vCPUs (AMD EPYC).", "Together these used 53 vCPU-minutes."]}}